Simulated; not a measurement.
{"formula": "Mg30AlTiO32", "space_group": "P4/mmm", "property": "effective masses", "method": {"name": "r²SCAN+U without spin–orbit coupling or phonons, as the bare bands' conductivity masses, averaged over each edge's carriers at 300 K", "program": "The DFT code and BoltzTraP2 26.3.1"}, "notes": ["A carrier's mass is the harmonic mean over directions.", "The distance to the next band is the least at one k-point, among the states within 0.1 eV of the edge.", "A density-of-states mass is that of one band with both spins which would hold as many carriers.", "The moments are held in their order, which a real crystal may have lost at 300 K. Another order, even of nearly the same energy, can halve or double a heavy mass.", "Values are capped at 50 mₑ. A heavier mass is only rough, and the interpolation's noise can make it far too light.", "The calculated cell is nearly 32 copies of a smaller one. That folds the bands, so the next band can be the same one, brought from another wavevector.", "These masses can depend strongly on the U, and with the same U two codes differed by a quarter in one of our tests. Real carriers in such a crystal may hop as small polarons, which are left out.", "The remaining notes are on the crystal's structure and ground state.", "In our tests on oxides, the gap in r²SCAN with a U missed measured ones by 0.5 eV on average, and was about as often too wide as too narrow.", "r²SCAN+U can choose the wrong magnetic order, or give one to a crystal that really has none."], "caution": "Some of these results are doubtful; see the notes after them.", "values": {"electron_mass_mₑ": 0.37, "electron_density_of_states_mass_mₑ": 0.23, "effective_density_of_conduction_states_at_300_K_per_cm3": 2.9e+18, "distance_to_the_next_conduction_band_of_its_spin_eV": 2.57, "distance_to_the_conduction_bottom_of_the_other_spin_eV": 0.11, "hole_mass_mₑ": "over 50", "hole_masses_by_direction_mₑ": {"in the ab plane": "over 50", "along c": "over 50"}, "hole_density_of_states_mass_mₑ": 12, "effective_density_of_valence_states_at_300_K_per_cm3": 1.1e+21, "distance_to_the_next_valence_band_of_its_spin_eV": 0.19, "distance_to_the_valence_top_of_the_other_spin_eV": "over 3"}, "structure": {"cell": {"a": 8.427, "c": 8.408}, "sites": [["Mg", "1a", 0, 0, 0], ["Mg", "1b", 0, 0, 0.5], ["Mg", "2e", 0, 0.5, 0.5], ["Mg", "2f", 0, 0.5, 0], ["Mg", "4j", 0.2498, 0.2498, 0], ["Mg", "4k", 0.2507, 0.2507, 0.5], ["Mg", "8s", 0.25, 0, 0.251], ["Mg", "8t", 0.25, 0.5, 0.2527], ["Al", "1c", 0.5, 0.5, 0], ["Ti", "1d", 0.5, 0.5, 0.5], ["O", "2g", 0, 0, 0.2481], ["O", "2h", 0.5, 0.5, 0.2223], ["O", "4i", 0, 0.5, 0.2447], ["O", "4l", 0.2516, 0, 0], ["O", "4m", 0.248, 0, 0.5], ["O", "4n", 0.2622, 0.5, 0], ["O", "4o", 0.2348, 0.5, 0.5], ["O", "8r", 0.2503, 0.2503, 0.2491]], "relaxed_in": "r²SCAN+U (U = 1.4 eV on Ti)", "starting_structure": "a calculated one from the Materials Project"}, "ground_state": {"method": "r²SCAN+U", "program": "dft", "energy_above_hull_meV_per_atom": 47, "magnetic_order": "ferromagnetic", "kind_of_order_is_decided_in_this_method": false}, "notes_on_the_results": {"notes": ["Holes: 78 mₑ in the ab plane and 13000 along c, with a harmonic mean of 120. Their density-of-states mass, that of one band with both spins which would hold as many carriers as all their valleys do, is 12.4 mₑ. At the edge's own wavevector, the next band of its spin lies 0.22 eV lower. Among the states within 0.1 eV of the edge, that vertical distance falls to about 0.19 eV. The other spin's edge lies about 5.24 eV lower.", "The gap of these bands, 0.28 eV, is well under HSE06's, 0.58, but HSE06 can overstate the gaps of such compounds, so either may be the nearer.", "The real crystal may be a metal, without these band edges.", "The remaining notes are on the crystal's structure and ground state.", "The lowest calculated mixture of competing phases rests on the fitted energy of Ti, with which that metal's compounds are usually off by 0.1 eV for each of its atoms, and seldom by over 0.3. Alloys and other metal-rich compounds of Ti are left out in r²SCAN+U, and one of them might lower the mixture.", "The magnetic order is undecided, since the lowest states are too close to rank with confidence. The spins lie 8.4 Å or more apart and hardly couple, so they would be paramagnetic at all but the lowest temperatures.", "The gap depends on the order: in r²SCAN+U and on the same k-points, another state, with opposed spins and no net moment, has a gap that is 0.06 eV wider."], "on_the_method": {"known_error": "We have no test on magnets or on bands as narrow as its holes', whose masses depend strongly on the functional and the U, and whose real carriers often hop as small polarons."}}, "run_times": {"this_property": ["r²SCAN+U single point with band energies, 5 runs (64 atoms, 108 k-points, spin-polarised): from 39 s (bands at 18 k-points) to 3.7 min (bands at 320 k-points) on 16 vCPUs, summing to 11 min.", "BoltzTraP2, band interpolation and Boltzmann transport (64 atoms, 5 bands, 93 irreducible k-points): 2 s on 4 vCPUs (Intel Xeon).", "Together these used 2.8 vCPU-hours."]}}